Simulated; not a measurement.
{"formula": "HfMnB4", "space_group": "Pbam", "property": "orbital make-up of the electronic states", "method": {"name": "r²SCAN, with Löwdin's projections of the states", "program": "our DFT code", "known_error": "In our tests on 61 crystals, our DFT code and VASP agreed within 0.05 eV on a centre and 1 point on a share nine times in ten, but another choice of orbitals often changes a share by 10 to 60% of itself, and typically moves a centre by 0.1 eV, or by 0.3 for an early metal's d and 0.7 for a metal's p."}, "notes": ["Our DFT code projects the states on free atoms' orbitals, made orthogonal by Löwdin's method, and our own script averages over energy, so counts and shares are approximate.", "A shell's centre is the mean energy of the middle 80% of its filled states, over all its element's atoms, and its marks are the means around their 10% and 90% points. Its count includes its share of the bonds, so a formally empty shell has one too.", "Energies are from the Fermi level, and states are counted down to −12 eV, or −17 for Hf 5d and B 2p. A shell may have gaps between its marks, so its centre is a mean and needn't be a level. Weight in a distant band can pull a mark far out, and the centre too.", "Densities of states are of both spins, and are converged to about 5%, except beside narrow peaks and in dips. Those at the Fermi level are averaged over about 0.1 eV, so beside a steep edge they take in its tail.", "The rest of the states lies in shells that aren't named, such as most elements' outer s, or in no orbital, as between the atoms. Most metals' empty p shells aren't projected on, so their neighbours' counts and shares take in part of that weight.", "These states are calculated without spin–orbit coupling, which would split Hf 5d.", "The remaining notes are on the crystal's structure and ground state.", "r²SCAN can give a metal moments that are too large, or that the real one lacks, and can choose the wrong order."], "caution": "The crystal's structure or ground state is in some doubt; see the notes after the results.", "values": {"filled_shells": {"Hf 5d": {"electrons_per_atom": 2.9, "centre_eV": -4.55, "lower_mark_eV": -10.3, "upper_mark_eV": -1.1}, "Mn 3d": {"electrons_per_atom": 5.8, "centre_eV": -2.7, "lower_mark_eV": -6.0, "upper_mark_eV": -0.6}, "B 2p": {"electrons_per_atom": 2.6, "centre_eV": -5.65, "lower_mark_eV": -10.7, "upper_mark_eV": -2.4}}, "states_at_the_fermi_level_per_eV_per_atom": 0.23, "mean_states_per_eV_per_atom_in_ranges_from_the_fermi_level": {"−1.5 to 0 eV": 0.29, "−0.3 to 0 eV": 0.3, "0 to 0.3 eV": 0.26, "0 to 1.5 eV": 0.31}, "shares_at_the_fermi_level_percent": {"Mn 3d": 57, "B 2p": 21, "Hf 5d": 18, "the rest": 4}, "states_at_the_fermi_level_per_eV_per_atom_of_its_element": {"Hf 5d": 0.25, "Mn 3d": 0.78, "B 2p": 0.072}}, "structure": {"cell": {"a": 5.769, "b": 11.157, "c": 3.264}, "sites": [["Hf", "4g", 0.129, 0.1491, 0], ["Mn", "4g", 0.1319, 0.4122, 0], ["B", "4h", 0.0231, 0.6939, 0.5], ["B", "4h", 0.1151, 0.548, 0.5], ["B", "4h", 0.1339, 0.9677, 0.5], ["B", "4h", 0.2095, 0.8134, 0.5]], "relaxed_in": "r²SCAN", "starting_structure": "a calculated one from the Open Quantum Materials Database"}, "ground_state": {"method": "r²SCAN", "program": "our DFT code", "energy_above_hull_meV_per_atom": 35, "magnetic_order": "antiferromagnetic"}, "notes_on_the_results": {"notes": ["Within 1.5 eV of the Fermi level the density of states, per eV and atom and averaged over about 0.1 eV, is highest (0.40) at +0.95 eV. Within 1.5 eV of the Fermi level it is lowest (0.19) at −1.45 eV.", "The remaining notes are on the crystal's structure and ground state.", "Against the structure on which the magnetic orders were first compared, the lowest one's relaxation strains the crystal by up to 1.2%."]}, "run_times": {"this_property": ["Our DFT code, r²SCAN single point with density of states (48 atoms, 144 k-points, 720-point k-mesh for the density of states, spin-polarised): 5.9 min on 16 vCPUs (Intel Xeon)."]}}